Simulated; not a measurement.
{"property": "adsorption energy", "adsorbate": "Zr(NEtMe)4", "adsorbate_name": "tetrakis(ethylmethylamido)zirconium", "adsorbate_formula": "C12H32N4Zr", "surface": "bare Cu(111)", "series": ["Adsorption of compounds of Zr on bare Cu(111), changing the ligands", "Adsorption of the compounds M(NEtMe)4 on bare Cu(111), changing the central atom M", "Adsorption of Zr(NEtMe)4 on the close-packed faces of bare metals, changing the metal", "Adsorption of Zr(NEtMe)4 on the metals, nitrides and oxides that meet in selective deposition, changing the surface"], "definition": "The energy of the slab with one adsorbate, less those of the relaxed clean slab and the free adsorbate, so that a negative one means binding. It has no zero-point, thermal or spin–orbit term.", "method": "Plane-wave PAW DFT, with a dipole correction and Gaussian smearing of 0.2 eV, extrapolated to none. r²SCAN+rVV10 relaxed the slabs at a cutoff of 570 eV with a shifted 2×2 mesh, and their energies are single points with a shifted 3×3 mesh. rev-vdW-DF2 and vdW-DF2 each relaxed the lowest structure and its references again, with no search of its own (so a looser form may be lower in it) and with the slab scaled to its own lattice, at 510 eV (570 for vdW-DF2). The free adsorbate is in a box, at Γ with 0.01 eV of smearing, relaxed from a conformer that the learned potential OrbMol chose. The DFT code's cutoffs are the middle of a smooth edge, and its single points have its search for lower electronic states. The slab's runs have no spin.", "slab": "The slab was cut from the bulk crystal, with 4 atomic layers. The lowest 2 are held at the bulk's places. Its pattern was then repeated in a wider cell. Its cell has 108 Cu, and one adsorbate on one side, which is 0.67 per nm².", "search": "The learned potential PET-MAD with D3 and another learned potential proposed poses from 240 starts and 48 further moves. DFT took a few steps in 10 trials, and went on to relax 3. The search was for the whole molecule, and didn't look for its reactions, whose products may lie much lower. Starts were put in contact, so a barrier may lie between the gas and a structure here.", "known_errors": "Against 16 measured energies of NH₃ and small organic molecules on Cu, Ag, Au and Pt, r²SCAN+rVV10 failed our check. It missed them by 0.22 eV on average (31% of their mean), always binding too strongly, and changes between like cases by 0.22 eV (42%). The other methods' errors in the energies were 11% in rev-vdW-DF2, 34% in vdW-DF2 and 55% in RPBE (4 cases). None of those adsorbates had Zr. Against the RPA on its own structures, on Cu, Ru, Mo and TiN, r²SCAN+rVV10 bound molecules more strongly by 0.42 eV on average (44%, in 38 cases), and atoms and radicals by 0.45 eV (12%, in 17). rev-vdW-DF2 did so by 21% and 13%. In 70 random cases, two searches that were at least as thorough as this one differed by over 0.05 eV in five (by up to 1.2 eV, or about 50%), and in a sixth only one of them found a minimum with the molecule whole. So a lower structure is missed in a few per cent or more. In 25 cases, 1.3 to 2 times the area moved the energy by 0.02 eV on average (1%), and 0.19 at most. On ten metallic faces two more held layers moved CO's and O's energies by 0.06 eV on average (2%), and by 0.13 at most.", "adsorption_energy_eV": {"r²SCAN+rVV10": -2.05, "rev-vdW-DF2": -1.51, "vdW-DF2": -0.92}, "agreement": "The 3 functionals agree on the sign. They span 1.13 eV, or 55% of r²SCAN+rVV10's value.", "log10_of_the_desorption_rate_per_s": {"about": "Only an estimate, which takes the binding energy for the barrier. Its prefactor of 1e16 per second is assumed, and could be off by two or three powers of ten. Each 0.1 eV of error in the energy is about another, and r²SCAN+rVV10 mostly binds too strongly, so the true rate is probably higher, and may lie outside the range. A reaction may come first.", "150 °C": {"r²SCAN+rVV10": -8, "range_over_the_functionals": [-8, 5]}, "300 °C": {"r²SCAN+rVV10": -2, "range_over_the_functionals": [-2, 8]}}, "in_r²SCAN+rVV10": {"geometry": {"about": "A bond here is a distance within 0.4 Å of the sum of two covalent radii, or 0.3 Å with H.", "binding": "Its Zr is bonded to 1 Cu of the surface; 2 of its N are each bonded to 1 Cu of the surface.", "bonds_to_the_surface": {"adsorbate Zr (which had bonds to 4 N) to surface Cu": {"ang": [3.08], "bond_index_ICOBI": [0.12]}, "adsorbate N (which had bonds to 2 C and 1 Zr) to surface Cu": {"ang": [2.17, 2.25], "bond_index_ICOBI": [0.18, 0.15]}}, "height_of_its_lowest_N_over_the_outermost_Cu_ang": 2.42, "its_most_changed_bonds_free_and_adsorbed_ang": {"Zr–N": [[2.072, 2.179], [2.063, 2.148], [2.054, 2.083], [2.076, 2.058]], "C–N": [[1.449, 1.473], [1.45, 1.469], [1.45, 1.469], [1.446, 1.457]], "C–H": [[1.101, 1.09], [1.104, 1.112], [1.104, 1.097], [1.101, 1.094]]}, "largest_move_in_the_slab_but_for_H_ang": {"Cu": 0.32}, "shortest_distance_to_its_periodic_images_ang": 4.87}, "parts_of_the_energy_eV": {"straining_the_slab": 0.37, "straining_the_adsorbate": 0.98, "between_its_periodic_images_without_the_slab": -0.02, "joining_the_two_in_those_shapes": -3.38}, "rVV10's_term_within_the_whole_eV": -1.31, "bader_charges_e": {"net_on_the_adsorbate's_atoms": 0.11, "at_its_closest_bonds_before_and_after": {"adsorbate Zr (which had bonds to 4 N)": [2.37, 2.3], "adsorbate N (which had bonds to 2 C and 1 Zr)": [-1.26, -1.2], "surface Cu": [-0.03, -0.12]}}, "dipole_of_the_free_adsorbate_debye": 0.41, "work_function_clean_and_covered_eV": [4.94, 3.59], "d_band_centre_of_the_clean_site_from_the_fermi_level_eV": {"Cu": -2.6}, "other_relaxed_structures": [{"binding": "Its Zr is bonded to 1 Cu of the surface; 2 of its N are each bonded to 1 Cu of the surface.", "closest_bonds": ["adsorbate Zr (which had bonds to 4 N) to surface Cu, 2.89 Å", "adsorbate N (which had bonds to 2 C and 1 Zr) to surface Cu, 2.09 Å"], "energy_from_the_same_zero_eV": -1.97}, {"binding": "1 of its N is bonded to 1 Cu of the surface.", "closest_bonds": ["adsorbate N (which had bonds to 2 C and 1 Zr) to surface Cu, 2.15 Å"], "energy_from_the_same_zero_eV": -1.58}], "structure": {"about": "In Å, from the slab's nearest atom, with z along the outward normal.", "cell_ang": [[13.081, 0.0, 0.0], [-6.541, 11.329, 0.0], [0.0, 0.0, 30.0]], "adsorbate": ["Zr -2.73 2.72 2.94", "C -0.08 0.44 4.26", "C -0.48 0.86 2.85", "N -1.91 0.78 2.52", "C -2.43 -0.54 2.84", "H -0.67 0.97 5.01", "H -0.20 -0.63 4.41", "H 0.97 0.68 4.42", "H 0.10 0.24 2.13", "H -0.14 1.88 2.65", "H -3.45 -0.67 2.48", "H -1.82 -1.33 2.36", "H -2.41 -0.74 3.92", "C -1.37 3.16 6.90", "C -2.57 3.51 6.01", "N -2.89 2.51 5.00", "C -3.45 1.32 5.61", "H -0.47 3.05 6.30", "H -1.53 2.23 7.45", "H -1.20 3.95 7.63", "H -3.45 3.67 6.65", "H -2.36 4.46 5.52", "H -2.73 0.79 6.25", "H -3.79 0.61 4.86", "H -4.32 1.57 6.25", "C 0.80 4.04 3.51", "C -0.34 5.03 3.37", "N -1.65 4.47 3.10", "C -2.64 5.53 3.16", "H 1.01 3.54 2.56", "H 0.58 3.29 4.27", "H 1.70 4.58 3.80", "H -0.41 5.63 4.29", "H -0.09 5.76 2.57", "H -3.65 5.16 2.98", "H -2.46 6.30 2.38", "H -2.63 6.04 4.13", "C -5.93 4.20 4.28", "C -5.76 3.89 2.80", "N -4.86 2.77 2.48", "C -5.49 1.53 2.94", "H -6.57 5.08 4.39", "H -4.97 4.41 4.76", "H -6.40 3.38 4.83", "H -5.40 4.79 2.28", "H -6.75 3.68 2.36", "H -6.45 1.36 2.42", "H -5.69 1.54 4.02", "H -4.87 0.66 2.71"], "nearest_atoms_of_the_slab": ["Cu 0.00 0.00 0.00", "Cu -4.43 2.59 0.36", "Cu -2.19 1.25 0.34", "Cu -6.62 3.82 0.00", "Cu -2.21 6.34 0.02", "Cu -2.21 -1.27 0.00", "Cu -6.61 1.28 0.02", "Cu -4.38 5.10 0.01", "Cu -0.03 5.08 0.03", "Cu -0.03 2.57 0.02", "Cu -4.41 0.02 0.01", "Cu 2.15 3.81 0.04", "Cu -6.58 6.33 0.03", "Cu -2.19 3.82 0.10", "Cu -0.04 7.59 0.05", "Cu 2.15 1.29 0.03", "Cu -0.03 -2.50 0.04", "Cu -4.41 -2.50 0.04", "Cu -8.78 2.54 0.05", "Cu 2.16 -1.24 0.05", "Cu -4.40 7.59 0.05", "Cu -8.78 5.07 0.05", "Cu -2.22 -3.76 0.04", "Cu 2.14 6.33 0.05", "Cu -2.21 8.84 0.05", "Cu -6.58 -1.23 0.04", "Cu -8.76 0.02 0.05"]}}, "as_the_other_functionals_relaxed_it": {"rev-vdW-DF2": {"lattice_longer_by_percent": 1.3, "bond_from_its_Zr_to_Cu_ang": 3.13}, "vdW-DF2": {"lattice_longer_by_percent": 5.4, "binding": "No atom of it is within bonding distance of the surface, and it has no ordinary hydrogen bond.", "distance_from_its_H_to_Cu_ang": 2.51}}, "orbital_levels_from_the_vacuum_eV": {"about": "An empty level within 1.2 eV of the vacuum is left out.", "r²SCAN+rVV10": {"free_adsorbate": {"highest_filled": -4.65}}}, "runs_below": "They are those on the slab with its adsorbate, and any that ran out of memory. The references' had like inputs, and are left out with their warnings. The first steps were stopped after six on purpose, which the DFT code can call a failure.", "run_times": ["relaxations with a learned potential, and not DFT (157 atoms): 42 s on one shared H100.", "search for poses with the learned potential PET-MAD-S 1.6.0 and D3 (157 atoms): 4,346 s on 16 vCPUs (AMD EPYC).", "r²SCAN+rVV10 first steps from several poses in the DFT code, 3 runs (157 atoms): 1,773 to 3,390 s each on 8 vCPUs (AMD EPYC).", "r²SCAN+rVV10 relaxation, 3 runs (157 atoms): 1,036 to 1,980 s each on 8 vCPUs (AMD EPYC).", "r²SCAN+rVV10 single point, 3 runs (157 atoms): 541 to 1,500 s each on 16 vCPUs (AMD EPYC).", "rev-vdW-DF2 relaxation (157 atoms): 2,437 s on 8 vCPUs (AMD EPYC).", "rev-vdW-DF2 single point (157 atoms): 101 s on 32 vCPUs (AMD EPYC).", "run in the DFT code that needed more memory: 162 s on 8 vCPUs (AMD EPYC).", "vdW-DF2 relaxation (157 atoms): 1,442 s on 16 vCPUs (AMD EPYC).", "vdW-DF2 single point (157 atoms): 127 s on 32 vCPUs (AMD EPYC)."]}